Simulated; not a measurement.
{"material": "amorphous Ti₆₁Zn₃₉ oxide", "family": "optical oxide films and glasses", "design": {"base": "Ti", "second": "Zn", "second_percent": 39, "third": null, "third_percent": 0, "fourth": null, "fourth_percent": 0}, "nominal_atomic_percent": {"O": 61.69, "Ti": 23.37, "Zn": 14.94}, "method": "One cell of this glass, which learned potentials quenched from the melt and DFT then relaxed. One cell's values scatter about the glass's. Springs kept the hot anions from pairing. So fast a quench leaves more disorder than a real glass has, and the composition may really crystallise or unmix. VASP then calculated the cells in r²SCAN+rVV10 at one k-point, without spin. A cell counts as relaxed if no force is over 0.15 eV/Å. A learned potential proposes how the ions follow a strain or a field, and directions in which it slides are pinned. That can leave one cell's modulus a fifth too high. The moduli are Voigt's averages, an upper bound. Neighbours are counted within 1.32 times the cation's usual distance to its three nearest anions, and their means are over the cations. The mean bond length averages each kind of bond's median. The formation energy is from the elements' crystals and molecules, whose runs had their own cutoff and k-meshes, with no correction. The electrons' responses are plain r²SCAN's. The spectrum is of independent electrons on a finer mesh, with the empty bands raised by HSE06's shift. Tauc's line is fitted where α is 30,000 to 200,000 per cm, and no gap is given where it ends well below the cells' lowest transitions. The index is at 633 nm, from ε∞ in a finite field, with that spectrum's dispersion.", "check_against_measurements": {"summary": "Against measurements on dense films and bulk glasses of oxides and oxynitrides, this method's mean error, and its root-mean-square error in a change, were: density 1% low and 5% (45 cases); Young's modulus 18% low and 21% (29 cases); index 1% high and 3% (34 cases); dielectric constant κ 3% low and 37% (76 cases); Tauc gap 13% low and 23% (31 cases, and 1 with no value). Over amorphous materials of all sorts, they were 1% high and 2% for 50 bond lengths, and 1% high and 13% for 53 coordination numbers. No formation energy or thermal conductivity was compared.", "properties": {"density": {"bar": "met", "least_change_taken_as_resolved": "12%"}, "Young's modulus": {"bar": "missed, with an error in a change of 21% (23% among films), against a bar of 11% and 64% for predicting no change", "least_change_taken_as_resolved": "26%"}, "refractive index": {"bar": "missed, with an error in a change of 4.1% among films, against a bar of 3.5% and 19% for predicting no change", "least_change_taken_as_resolved": "7%"}, "dielectric constant κ": {"bar": "missed, with an error in a change of 37% (45% among films), against a bar of 15% and 90% for predicting no change", "least_change_taken_as_resolved": "57%"}, "Tauc gap": {"bar": "missed, with an error in a change of 23%, against a bar of 9% and 39% for predicting no change", "least_change_taken_as_resolved": "26%"}, "mean bond length": {"bar": "missed, with an error in a change of 2.7% among films, against a bar of 2% and 22% for predicting no change", "least_change_taken_as_resolved": "4%"}, "mean coordination number": {"bar": "missed, with an error in a change of 13% (15% among films), against a bar of 10% and 69% for predicting no change", "least_change_taken_as_resolved": "17%"}}}, "atoms_in_the_cell": {"O": 61, "Ti": 23, "Zn": 15}, "density_g_per_cm3": 4.426, "youngs_modulus_gpa": 104.356, "mean_coordination": 5.079, "mean_bond_length_angstrom": 1.948, "formation_energy_ev_per_atom": -2.799, "static_dielectric_constant": 23.332, "refractive_index": 2.246, "bulk_modulus_gpa": 99.099, "shear_modulus_gpa": 39.395, "electronic_dielectric_constant": 4.784, "hse06_gap_between_levels_at_gamma_ev": 4.202, "failures": [], "structure_from_the_learned_potential": {"cubic_cell_side_angstrom": 10.463, "positions_angstrom": {"O": [[0.649, 9.135, 1.18], [5.029, 1.216, 0.296], [7.089, 3.008, 10.024], [7.256, 8.303, 4.372], [5.575, 4.499, 8.081], [1.905, 10.294, 4.282], [8.972, 6.125, 4.508], [0.181, 4.502, 2.973], [9.825, 3.494, 6.493], [5.686, 1.374, 7.801], [4.913, 4.228, 1.343], [3.46, 2.035, 3.061], [3.098, 6.637, 7.323], [1.299, 7.521, 3.452], [9.669, 9.332, 3.601], [3.72, 9.64, 8.54], [4.627, 9.182, 4.249], [6.799, 9.292, 1.598], [2.014, 0.636, 10.137], [1.558, 4.159, 8.253], [2.188, 3.413, 0.792], [1.307, 8.983, 6.93], [10.44, 6.561, 8.59], [0.457, 1.102, 2.144], [8.203, 7.145, 9.637], [4.733, 8.045, 0.052], [8.43, 1.61, 7.951], [8.708, 2.298, 4.05], [8.736, 4.404, 1.051], [0.559, 5.809, 0.608], [7.35, 9.661, 9.034], [6.181, 6.055, 5.494], [7.75, 0.293, 5.807], [5.735, 9.531, 6.636], [6.446, 5.596, 10.442], [0.658, 5.99, 6.236], [10.4, 9.806, 9.175], [8.739, 0.966, 0.321], [2.05, 8.03, 9.236], [3.549, 1.242, 5.521], [1.442, 2.628, 4.831], [3.826, 5.88, 9.494], [5.844, 0.917, 3.986], [2.632, 4.702, 3.583], [8.749, 8.209, 6.667], [3.604, 3.066, 9.051], [2.86, 6.272, 1.411], [5.795, 7.261, 8.172], [5.181, 3.664, 4.214], [10.244, 0.779, 5.85], [7.096, 2.911, 5.794], [0.154, 2.27, 9.91], [3.605, 4.071, 6.277], [1.838, 1.228, 7.668], [3.474, 9.865, 2.044], [8.856, 6.82, 1.783], [5.349, 6.774, 2.327], [7.239, 4.582, 3.035], [8.122, 5.696, 7.197], [9.179, 4.376, 9.095], [6.824, 2.331, 2.023]], "Ti": [[8.758, 2.123, 5.945], [6.258, 9.737, 4.937], [8.934, 5.35, 2.813], [3.39, 4.689, 8.007], [3.311, 3.287, 4.531], [8.782, 2.394, 9.537], [1.753, 4.811, 1.765], [9.354, 5.826, 10.359], [3.688, 0.283, 3.691], [1.633, 9.892, 8.588], [7.016, 0.208, 7.601], [1.346, 7.233, 7.474], [6.746, 5.826, 8.592], [6.757, 2.541, 3.892], [6.841, 3.984, 1.159], [4.62, 6.0, 0.806], [4.053, 7.704, 8.762], [0.91, 9.176, 3.043], [9.879, 5.039, 7.422], [1.564, 1.081, 5.728], [1.834, 2.54, 9.141], [0.164, 0.509, 0.526], [7.812, 6.911, 5.626]], "Zn": [[3.924, 2.504, 1.262], [3.796, 10.221, 0.121], [5.756, 4.243, 6.179], [1.151, 5.863, 4.404], [5.417, 2.536, 9.24], [1.527, 7.525, 0.573], [6.845, 0.677, 0.984], [0.057, 2.505, 3.351], [9.044, 8.561, 8.549], [8.236, 8.477, 2.617], [5.603, 5.597, 3.741], [6.747, 8.332, 10.337], [9.397, 9.546, 5.489], [4.196, 0.374, 7.094], [5.014, 8.635, 2.326]]}}, "structure_relaxed_by_dft": {"cubic_cell_side_angstrom": 10.468, "positions_angstrom": {"O": [[0.624, 9.143, 1.17], [5.034, 1.213, 0.299], [7.107, 3.034, 10.018], [7.27, 8.309, 4.391], [5.571, 4.509, 8.093], [1.895, 10.305, 4.274], [8.981, 6.123, 4.508], [0.172, 4.496, 2.965], [9.832, 3.484, 6.508], [5.673, 1.416, 7.787], [4.92, 4.232, 1.33], [3.453, 2.027, 3.067], [3.108, 6.656, 7.325], [1.289, 7.524, 3.419], [9.681, 9.361, 3.614], [3.727, 9.637, 8.538], [4.625, 9.191, 4.251], [6.798, 9.303, 1.604], [2.012, 0.615, 10.138], [1.558, 4.147, 8.261], [2.183, 3.407, 0.792], [1.3, 8.985, 6.933], [10.463, 6.563, 8.603], [0.462, 1.1, 2.145], [8.199, 7.141, 9.636], [4.741, 8.023, 0.037], [8.424, 1.606, 7.958], [8.71, 2.282, 4.06], [8.74, 4.426, 1.041], [0.554, 5.826, 0.64], [7.328, 9.677, 9.038], [6.203, 6.036, 5.504], [7.755, 0.28, 5.828], [5.725, 9.546, 6.647], [6.443, 5.61, 10.449], [0.676, 5.986, 6.239], [10.385, 9.832, 9.168], [8.738, 0.975, 0.322], [2.052, 8.049, 9.249], [3.549, 1.245, 5.514], [1.445, 2.624, 4.825], [3.801, 5.88, 9.491], [5.863, 0.907, 3.978], [2.625, 4.694, 3.581], [8.772, 8.194, 6.679], [3.607, 3.072, 9.063], [2.865, 6.26, 1.408], [5.807, 7.251, 8.176], [5.183, 3.651, 4.208], [10.253, 0.786, 5.858], [7.101, 2.904, 5.794], [0.156, 2.252, 9.904], [3.611, 4.066, 6.282], [1.861, 1.225, 7.675], [3.456, 9.862, 2.037], [8.845, 6.845, 1.788], [5.343, 6.772, 2.327], [7.237, 4.605, 3.018], [8.148, 5.686, 7.204], [9.218, 4.376, 9.107], [6.834, 2.344, 2.02]], "Ti": [[8.765, 2.119, 5.963], [6.261, 9.745, 4.946], [8.943, 5.365, 2.8], [3.393, 4.695, 8.024], [3.309, 3.281, 4.542], [8.793, 2.395, 9.543], [1.756, 4.807, 1.774], [9.372, 5.838, 10.365], [3.676, 0.267, 3.684], [1.614, 9.891, 8.598], [6.991, 0.227, 7.611], [1.346, 7.238, 7.479], [6.769, 5.819, 8.594], [6.761, 2.538, 3.887], [6.846, 4.006, 1.159], [4.622, 6.014, 0.79], [4.06, 7.717, 8.725], [0.905, 9.193, 3.03], [9.911, 5.027, 7.433], [1.566, 1.081, 5.735], [1.841, 2.536, 9.151], [0.159, 0.508, 0.528], [7.824, 6.904, 5.637]], "Zn": [[3.934, 2.509, 1.274], [3.801, 10.223, 0.113], [5.755, 4.223, 6.192], [1.161, 5.88, 4.4], [5.429, 2.548, 9.259], [1.544, 7.532, 0.583], [6.851, 0.683, 0.994], [0.051, 2.509, 3.352], [9.024, 8.575, 8.563], [8.244, 8.5, 2.629], [5.601, 5.601, 3.751], [6.749, 8.331, 10.351], [9.415, 9.546, 5.513], [4.185, 0.395, 7.106], [5.01, 8.636, 2.331]]}}, "run_times": ["melt and quench on the learned potential PET-MAD-S 1.6 (with VASP's single points, to correct its pressure), 3 runs (99 atoms): 1,811 to 3,778 s each on 16 vCPUs (AMD EPYC, Intel Xeon).", "r²SCAN+rVV10 relaxation in VASP, 6 runs (99 to 102 atoms): 976 to 8,655 s each on 16 vCPUs (AMD EPYC, Intel Xeon).", "r²SCAN response to a field in VASP, 4 runs (99 to 102 atoms): 1,055 to 2,980 s each on 16 vCPUs (AMD EPYC, Intel Xeon).", "r²SCAN+rVV10 force constants in VASP, 4 runs (99 to 102 atoms): 1,540 to 4,517 s each on 16 vCPUs (AMD EPYC).", "r²SCAN+rVV10 elastic constants in VASP, 6 runs (99 to 102 atoms): 2,263 to 6,693 s each on 16 vCPUs (AMD EPYC, Intel Xeon).", "HSE06 levels in VASP, 4 runs (99 to 102 atoms): 394 to 535 s each on 16 vCPUs (AMD EPYC).", "r²SCAN optical spectrum in VASP, 4 runs (99 to 102 atoms): 1,049 to 2,016 s each on 16 vCPUs (AMD EPYC, Intel Xeon).", "melt and quench on the learned potential PET-MAD-S 1.6 (with VASP's single points, to correct its pressure), 3 runs (102 atoms): 6,049 to 7,636 s each on 4 vCPUs (AMD EPYC, Intel Xeon)."]}